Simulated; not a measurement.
{"formula": "Y3NbAl8", "space_group": "R3m", "property": "Bader charges", "method": {"name": "r²SCAN, with Bader's analysis of the density", "program": "our DFT code", "known_error": "In our tests on over 100 crystals, our DFT code's and VASP's mean charges of an element differed by 0.01 e in the median, and by about 0.3 e at most, in perchlorates, where our DFT code's match a calculation with all the electrons."}, "notes": ["Sites are numbered by element in the order of the structure's list, and are given only where an element's atoms differ by 0.05 e or more.", "A Bader charge is not an oxidation state: in a salt it's usually smaller, and in an alloy it also counts how the atoms share the space.", "Our own script averages the atoms' charges, and gives any maximum of the density on a bond between two like atoms of a non-metal or metalloid to those atoms.", "Electrons between the atoms, as in an electride, count as an atom's unless the density has a maximum there."], "structure": {"cell": {"a": 5.432, "c": 26.72}, "sites": [["Y", "3a", 0, 0, 0], ["Y", "3a", 0, 0, 0.1261], ["Y", "3a", 0, 0, 0.5034], ["Nb", "3a", 0, 0, 0.6262], ["Al", "3a", 0, 0, 0.3136], ["Al", "3a", 0, 0, 0.8141], ["Al", "9b", 0.1662, 0.8338, 0.8997], ["Al", "9b", 0.1676, 0.8324, 0.3945]], "relaxed_in": "r²SCAN", "starting_structure": "a calculated one from the Alexandria database"}, "values": {"mean_charges_e": {"Y": 1.38, "Nb": 0.2, "Al": -0.54}, "charges_of_unlike_sites_e": {"Y1": 1.42, "Y2": 1.35, "Y3": 1.39, "Al1": -0.49, "Al2": -0.68, "Al3": -0.49, "Al4": -0.57}, "mean_basin_volumes_Å3": {"Y": 16.4, "Nb": 21.8, "Al": 19.6}}, "ground_state": {"method": "r²SCAN", "program": "our DFT code", "energy_above_hull_meV_per_atom": 61, "magnetic_order": "none"}, "run_times": {"this_property": ["Our DFT code, r²SCAN single point with Bader charges (12 atoms, 500 k-points): 33 s on 4 vCPUs (AMD EPYC)."]}}